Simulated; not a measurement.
{"material": "amorphous Tb₀.₇La₀.₃O₁.₅ on GaN", "family": "amorphous insulators on GaN and silicon carbide", "design": {"channel": "GaN", "host": "Tb", "guest": "La", "share": 0.3, "nitrogen": 0}, "what": "one periodic stack of partly crystallised Tb₀.₇La₀.₃O₁.₅ and GaN(0001), with two interfaces", "formula": "Ga120La12Tb28H18N120O69", "method": "Quenched from the melt with the learned potential PET-MAD, and partly relaxed in r²SCAN (our DFT code) with the channel's inner planes held. The barriers use this stack's line-up, HSE06 edges for the channel, and dielectric-dependent PBE0 edges for the vibrating glass. The channel is two mirrored halves, whose backs are capped with hydrogen and face each other across a gap.", "check_against_measurements": {"summary": "Barriers for holes were compared with 18 photoemission values from three groups, mostly of simple oxides on GaN. A change of insulator within one group's values was 0.63 eV off, against 1.03 eV for predicting no change, but among the metal oxides alone it was hardly better than predicting no change. Barriers for electrons failed the same check (1.6 eV off, no better than no change), and oxynitrides, the interface's own dipole and the other properties are unchecked.", "properties": {"barrier for holes": {"bar": "missed, with an error in a change of 0.63 eV, where 0.5 was allowed and predicting no change gives 1.03", "least_change_taken_as_resolved": "0.65 eV"}}, "failed": {"barrier for electrons": "an error in a change of 1.63 eV, against a bar of 0.50 and 1.60 for predicting no change"}}, "known_limit": "Against 12 measured cases on GaN and SiC, ten of this method's conduction edges were within about 0.8 eV, as often high as low. MgO's was about 3 eV too low, and that of an oxide of Al and Ti 1.5 eV too high. So a change in the barrier for electrons between insulators was no better than predicting none. Where our DFT code holds a lanthanide's 4f shell in the core, it uses pslibrary's PAW files with an added f projector. That projector was set by agreement with VASP, so a repeat in VASP isn't wholly independent.", "caveats": ["The learned potential treated Tb as Y. DFT has Tb with its 4f shell in the core, so the edges leave out any 4f levels.", "By our own rule, a cell is partly crystallised if its cations' strongest Bragg peak is over half a perfect crystal's. Glassy ones have 0.15 to 0.4 of it, and some lie between.", "The hybrid's gaps of these glasses can miss those of real films by about 2 eV either way. Silica's is 9.9 eV against a measured 8.9 (Afanas'ev and Stesmans, 2000), and MgO's barriers on GaN are 2.3 eV for holes and 0.1 for electrons, against a measured 1.2 and 2.8 (Supardan and colleagues, 2019)."], "quench_ps": 13.8, "partly_crystallised": true, "strongest_bragg_peak_of_the_cations": 0.54, "barriers_ev": {"electrons": 1.673, "holes": 0.522}, "r2scan_gap_at_one_k_point_ev": 2.223, "largest_force_left_ev_angstrom": 0.101, "structure_from_learned_potential": {"lattice_angstrom": [[9.567, 5.524, 0.0], [-9.567, 5.524, 0.0], [0.0, 0.0, 46.656]], "sites_fractional": [["Ga", 0.9968, 0.4858, 0.6033], ["Ga", 0.1719, 0.8327, 0.6024], ["Ga", 0.9969, 0.9965, 0.6017], ["Ga", 0.1734, 0.3341, 0.5893], ["Ga", 0.3274, 0.6589, 0.6021], ["Ga", 0.3391, 0.1633, 0.6023], ["Ga", 0.5043, 0.4946, 0.6028], ["Ga", 0.662, 0.822, 0.6024], ["Ga", 0.5082, 0.0013, 0.6036], ["Ga", 0.666, 0.3343, 0.6028], ["Ga", 0.8486, 0.6698, 0.6], ["Ga", 0.8286, 0.1565, 0.6018], ["N", 0.1607, 0.6592, 0.5887], ["N", 0.3389, 0.9969, 0.5882], ["N", 0.1684, 0.1625, 0.5879], ["N", 0.3416, 0.5013, 0.5864], ["N", 0.4968, 0.8274, 0.589], ["N", 0.5002, 0.33, 0.5873], ["N", 0.6724, 0.6612, 0.5883], ["N", 0.8285, 0.9908, 0.5877], ["N", 0.6706, 0.1694, 0.5881], ["N", 0.837, 0.4956, 0.588], ["N", 0.0103, 0.84, 0.5869], ["N", 0.9993, 0.3237, 0.5867], ["Ga", 0.1653, 0.6658, 0.5465], ["Ga", 0.3345, 0.9991, 0.5464], ["Ga", 0.1669, 0.1621, 0.5447], ["Ga", 0.3384, 0.5042, 0.5442], ["Ga", 0.4999, 0.8335, 0.5466], ["Ga", 0.5004, 0.3332, 0.546], ["Ga", 0.6677, 0.6663, 0.5462], ["Ga", 0.8323, 0.9986, 0.546], ["Ga", 0.6664, 0.1671, 0.5463], ["Ga", 0.8332, 0.4988, 0.5461], ["Ga", 0.0017, 0.8341, 0.5455], ["Ga", 0.9963, 0.3325, 0.5445], ["N", 0.0, 0.5, 0.532], ["N", 0.1667, 0.8333, 0.532], ["N", 0.0, 0.0, 0.532], ["N", 0.1667, 0.3333, 0.532], ["N", 0.3333, 0.6667, 0.532], ["N", 0.3333, 0.1667, 0.532], ["N", 0.5, 0.5, 0.532], ["N", 0.6667, 0.8333, 0.532], ["N", 0.5, 0.0, 0.532], ["N", 0.6667, 0.3333, 0.532], ["N", 0.8333, 0.6667, 0.532], ["N", 0.8333, 0.1667, 0.532], ["Ga", 0.0, 0.5, 0.49], ["Ga", 0.1667, 0.8333, 0.49], ["Ga", 0.0, 0.0, 0.49], ["Ga", 0.1667, 0.3333, 0.49], ["Ga", 0.3333, 0.6667, 0.49], ["Ga", 0.3333, 0.1667, 0.49], ["Ga", 0.5, 0.5, 0.49], ["Ga", 0.6667, 0.8333, 0.49], ["Ga", 0.5, 0.0, 0.49], ["Ga", 0.6667, 0.3333, 0.49], ["Ga", 0.8333, 0.6667, 0.49], ["Ga", 0.8333, 0.1667, 0.49], ["N", 0.1667, 0.6667, 0.4763], ["N", 0.3333, 1.0, 0.4763], ["N", 0.1667, 0.1667, 0.4763], ["N", 0.3333, 0.5, 0.4763], ["N", 0.5, 0.8333, 0.4763], ["N", 0.5, 0.3333, 0.4763], ["N", 0.6667, 0.6667, 0.4763], ["N", 0.8333, 1.0, 0.4763], ["N", 0.6667, 0.1667, 0.4763], ["N", 0.8333, 0.5, 0.4763], ["N", 0.0, 0.8333, 0.4763], ["N", 1.0, 0.3333, 0.4763], ["Ga", 0.1667, 0.6667, 0.4344], ["Ga", 0.3333, 1.0, 0.4344], ["Ga", 0.1667, 0.1667, 0.4344], ["Ga", 0.3333, 0.5, 0.4344], ["Ga", 0.5, 0.8333, 0.4344], ["Ga", 0.5, 0.3333, 0.4344], ["Ga", 0.6667, 0.6667, 0.4344], ["Ga", 0.8333, 1.0, 0.4344], ["Ga", 0.6667, 0.1667, 0.4344], ["Ga", 0.8333, 0.5, 0.4344], ["Ga", 0.0, 0.8333, 0.4344], ["Ga", 1.0, 0.3333, 0.4344], ["N", 0.0, 0.5, 0.4207], ["N", 0.1667, 0.8333, 0.4207], ["N", 0.0, 0.0, 0.4207], ["N", 0.1667, 0.3333, 0.4207], ["N", 0.3333, 0.6667, 0.4207], ["N", 0.3333, 0.1667, 0.4207], ["N", 0.5, 0.5, 0.4207], ["N", 0.6667, 0.8333, 0.4207], ["N", 0.5, 0.0, 0.4207], ["N", 0.6667, 0.3333, 0.4207], ["N", 0.8333, 0.6667, 0.4207], ["N", 0.8333, 0.1667, 0.4207], ["Ga", 0.0, 0.5, 0.3787], ["Ga", 0.1667, 0.8333, 0.3787], ["Ga", 0.0, 0.0, 0.3787], ["Ga", 0.1667, 0.3333, 0.3787], ["Ga", 0.3333, 0.6667, 0.3787], ["Ga", 0.3333, 0.1667, 0.3787], ["Ga", 0.5, 0.5, 0.3787], ["Ga", 0.6667, 0.8333, 0.3787], ["Ga", 0.5, 0.0, 0.3787], ["Ga", 0.6667, 0.3333, 0.3787], ["Ga", 0.8333, 0.6667, 0.3787], ["Ga", 0.8333, 0.1667, 0.3787], ["N", 0.1667, 0.6667, 0.365], ["N", 0.3333, 1.0, 0.365], ["N", 0.1667, 0.1667, 0.365], ["N", 0.3333, 0.5, 0.365], ["N", 0.5, 0.8333, 0.365], ["N", 0.5, 0.3333, 0.365], ["N", 0.6667, 0.6667, 0.365], ["N", 0.8333, 1.0, 0.365], ["N", 0.6667, 0.1667, 0.365], ["N", 0.8333, 0.5, 0.365], ["N", 0.0, 0.8333, 0.365], ["N", 1.0, 0.3333, 0.365], ["H", 0.3333, 1.0, 0.3431], ["H", 0.1667, 0.1667, 0.3431], ["H", 0.3333, 0.5, 0.3431], ["H", 0.5, 0.8333, 0.3431], ["H", 0.6667, 0.6667, 0.3431], ["H", 0.6667, 0.1667, 0.3431], ["H", 0.8333, 0.5, 0.3431], ["H", 0.0, 0.8333, 0.3431], ["H", 1.0, 0.3333, 0.3431], ["Ga", 0.0035, 0.4994, 0.9982], ["Ga", 0.1718, 0.8372, 0.9993], ["Ga", 0.0009, 0.0045, 0.9986], ["Ga", 0.1723, 0.3336, 0.0004], ["Ga", 0.3342, 0.6679, 0.0077], ["Ga", 0.3335, 0.1641, 0.9961], ["Ga", 0.5041, 0.5027, 0.0014], ["Ga", 0.6674, 0.8353, 0.001], ["Ga", 0.4991, 0.0007, 0.999], ["Ga", 0.6677, 0.3331, 0.0073], ["Ga", 0.8393, 0.6714, 0.9996], ["Ga", 0.835, 0.1704, 0.0001], ["N", 0.1658, 0.6668, 0.014], ["N", 0.3357, 0.0035, 0.0134], ["N", 0.1724, 0.1674, 0.0133], ["N", 0.3375, 0.5024, 0.015], ["N", 0.5003, 0.8359, 0.0147], ["N", 0.4985, 0.331, 0.0134], ["N", 0.6719, 0.6692, 0.014], ["N", 0.8327, 0.0026, 0.0141], ["N", 0.6655, 0.1654, 0.0147], ["N", 0.8369, 0.5015, 0.0131], ["N", 0.0043, 0.8371, 0.0131], ["N", 0.0048, 0.3358, 0.0136], ["Ga", 0.1648, 0.6669, 0.0563], ["Ga", 0.3336, 0.0011, 0.055], ["Ga", 0.1675, 0.1659, 0.055], ["Ga", 0.3333, 0.4987, 0.0569], ["Ga", 0.5018, 0.8355, 0.0567], ["Ga", 0.4973, 0.3316, 0.0561], ["Ga", 0.668, 0.6674, 0.0557], ["Ga", 0.8342, 0.0007, 0.0555], ["Ga", 0.6666, 0.1647, 0.0566], ["Ga", 0.8356, 0.5021, 0.0561], ["Ga", 0.0009, 0.8348, 0.055], ["Ga", 0.0006, 0.3336, 0.0553], ["N", 0.0, 0.5, 0.0694], ["N", 0.1667, 0.8333, 0.0694], ["N", 0.0, 0.0, 0.0694], ["N", 0.1667, 0.3333, 0.0694], ["N", 0.3333, 0.6667, 0.0694], ["N", 0.3333, 0.1667, 0.0694], ["N", 0.5, 0.5, 0.0694], ["N", 0.6667, 0.8333, 0.0694], ["N", 0.5, 0.0, 0.0694], ["N", 0.6667, 0.3333, 0.0694], ["N", 0.8333, 0.6667, 0.0694], ["N", 0.8333, 0.1667, 0.0694], ["Ga", 0.0, 0.5, 0.1113], ["Ga", 0.1667, 0.8333, 0.1113], ["Ga", 0.0, 0.0, 0.1113], ["Ga", 0.1667, 0.3333, 0.1113], ["Ga", 0.3333, 0.6667, 0.1113], ["Ga", 0.3333, 0.1667, 0.1113], ["Ga", 0.5, 0.5, 0.1113], ["Ga", 0.6667, 0.8333, 0.1113], ["Ga", 0.5, 0.0, 0.1113], ["Ga", 0.6667, 0.3333, 0.1113], ["Ga", 0.8333, 0.6667, 0.1113], ["Ga", 0.8333, 0.1667, 0.1113], ["N", 0.1667, 0.6667, 0.1251], ["N", 0.3333, 1.0, 0.1251], ["N", 0.1667, 0.1667, 0.1251], ["N", 0.3333, 0.5, 0.1251], ["N", 0.5, 0.8333, 0.1251], ["N", 0.5, 0.3333, 0.1251], ["N", 0.6667, 0.6667, 0.1251], ["N", 0.8333, 1.0, 0.1251], ["N", 0.6667, 0.1667, 0.1251], ["N", 0.8333, 0.5, 0.1251], ["N", 0.0, 0.8333, 0.1251], ["N", 1.0, 0.3333, 0.1251], ["Ga", 0.1667, 0.6667, 0.167], ["Ga", 0.3333, 1.0, 0.167], ["Ga", 0.1667, 0.1667, 0.167], ["Ga", 0.3333, 0.5, 0.167], ["Ga", 0.5, 0.8333, 0.167], ["Ga", 0.5, 0.3333, 0.167], ["Ga", 0.6667, 0.6667, 0.167], ["Ga", 0.8333, 1.0, 0.167], ["Ga", 0.6667, 0.1667, 0.167], ["Ga", 0.8333, 0.5, 0.167], ["Ga", 0.0, 0.8333, 0.167], ["Ga", 1.0, 0.3333, 0.167], ["N", 0.0, 0.5, 0.1807], ["N", 0.1667, 0.8333, 0.1807], ["N", 0.0, 0.0, 0.1807], ["N", 0.1667, 0.3333, 0.1807], ["N", 0.3333, 0.6667, 0.1807], ["N", 0.3333, 0.1667, 0.1807], ["N", 0.5, 0.5, 0.1807], ["N", 0.6667, 0.8333, 0.1807], ["N", 0.5, 0.0, 0.1807], ["N", 0.6667, 0.3333, 0.1807], ["N", 0.8333, 0.6667, 0.1807], ["N", 0.8333, 0.1667, 0.1807], ["Ga", 0.0, 0.5, 0.2227], ["Ga", 0.1667, 0.8333, 0.2227], ["Ga", 0.0, 0.0, 0.2227], ["Ga", 0.1667, 0.3333, 0.2227], ["Ga", 0.3333, 0.6667, 0.2227], ["Ga", 0.3333, 0.1667, 0.2227], ["Ga", 0.5, 0.5, 0.2227], ["Ga", 0.6667, 0.8333, 0.2227], ["Ga", 0.5, 0.0, 0.2227], ["Ga", 0.6667, 0.3333, 0.2227], ["Ga", 0.8333, 0.6667, 0.2227], ["Ga", 0.8333, 0.1667, 0.2227], ["N", 0.1667, 0.6667, 0.2364], ["N", 0.3333, 1.0, 0.2364], ["N", 0.1667, 0.1667, 0.2364], ["N", 0.3333, 0.5, 0.2364], ["N", 0.5, 0.8333, 0.2364], ["N", 0.5, 0.3333, 0.2364], ["N", 0.6667, 0.6667, 0.2364], ["N", 0.8333, 1.0, 0.2364], ["N", 0.6667, 0.1667, 0.2364], ["N", 0.8333, 0.5, 0.2364], ["N", 0.0, 0.8333, 0.2364], ["N", 1.0, 0.3333, 0.2364], ["H", 0.3333, 1.0, 0.2582], ["H", 0.1667, 0.1667, 0.2582], ["H", 0.3333, 0.5, 0.2582], ["H", 0.5, 0.8333, 0.2582], ["H", 0.6667, 0.6667, 0.2582], ["H", 0.6667, 0.1667, 0.2582], ["H", 0.8333, 0.5, 0.2582], ["H", 0.0, 0.8333, 0.2582], ["H", 1.0, 0.3333, 0.2582], ["Tb", 0.7289, 0.5689, 0.6639], ["Tb", 0.8237, 0.2149, 0.8071], ["O", 0.1115, 0.9013, 0.9083], ["O", 0.1928, 0.8335, 0.9607], ["O", 0.8806, 0.1398, 0.9099], ["O", 0.7784, 0.2629, 0.7252], ["Tb", 0.8359, 0.0981, 0.7359], ["O", 0.3063, 0.2464, 0.7488], ["O", 0.6418, 0.8235, 0.9623], ["O", 0.9485, 0.4131, 0.777], ["La", 0.8768, 0.8512, 0.7983], ["O", 0.9944, 0.0138, 0.6419], ["O", 0.6643, 0.3628, 0.642], ["Tb", 0.3194, 0.7535, 0.7336], ["O", 0.6762, 0.0659, 0.7704], ["Tb", 0.131, 0.9689, 0.8587], ["O", 0.5436, 0.0296, 0.6421], ["O", 0.9529, 0.1637, 0.6937], ["O", 0.6575, 0.2929, 0.7977], ["Tb", 0.5599, 0.8775, 0.7989], ["Tb", 0.792, 0.9557, 0.6694], ["O", 0.4357, 0.6294, 0.7285], ["Tb", 0.4145, 0.919, 0.8645], ["Tb", 0.236, 0.869, 0.7976], ["La", 0.5705, 0.1864, 0.7489], ["O", 0.9948, 0.4234, 0.8963], ["O", 0.9079, 0.6965, 0.6378], ["La", 0.1163, 0.6243, 0.6699], ["O", 0.7783, 0.9866, 0.8157], ["O", 0.281, 0.7479, 0.8978], ["O", 0.3616, 0.7976, 0.6886], ["O", 0.388, 0.3254, 0.8154], ["O", 0.8369, 0.1422, 0.641], ["Tb", 0.0717, 0.6135, 0.8678], ["O", 0.2162, 0.0655, 0.6901], ["O", 0.7048, 0.5977, 0.8167], ["O", 0.9911, 0.0587, 0.7614], ["O", 0.503, 0.0005, 0.9603], ["La", 0.7501, 0.2902, 0.8893], ["O", 0.2163, 0.3727, 0.9034], ["O", 0.5445, 0.8134, 0.8535], ["O", 0.8862, 0.8355, 0.8483], ["O", 0.3459, 0.165, 0.9555], ["Tb", 0.3404, 0.9859, 0.9298], ["La", 0.7493, 0.26, 0.6726], ["O", 0.0137, 0.728, 0.7821], ["Tb", 0.6836, 0.0084, 0.9359], ["O", 0.1461, 0.5433, 0.7213], ["La", 0.5178, 0.5053, 0.7837], ["Tb", 0.2553, 0.4189, 0.7304], ["O", 0.8111, 0.1862, 0.8548], ["O", 0.8345, 0.7885, 0.6899], ["O", 0.2108, 0.5256, 0.8503], ["Tb", 0.4888, 0.2195, 0.8321], ["Tb", 0.1821, 0.2155, 0.7922], ["O", 0.5301, 0.5345, 0.9045], ["Tb", 0.1464, 0.5067, 0.8029], ["La", 0.7191, 0.6078, 0.8664], ["O", 0.5738, 0.5212, 0.6978], ["Tb", 0.0407, 0.8763, 0.6682], ["O", 0.2729, 0.3844, 0.6845], ["La", 0.452, 0.6426, 0.6718], ["La", 0.9276, 0.5367, 0.7334], ["O", 0.6449, 0.7939, 0.6416], ["Tb", 0.3792, 0.9924, 0.6696], ["Tb", 0.6705, 0.704, 0.7273], ["O", 0.5022, 0.4888, 0.6421], ["O", 0.8497, 0.6748, 0.9598], ["Tb", 0.4196, 0.3018, 0.6764], ["O", 0.823, 0.1952, 0.962], ["O", 0.5184, 0.182, 0.6963], ["O", 0.3378, 0.1594, 0.6409], ["O", 0.4616, 0.0014, 0.8195], ["O", 0.51, 0.5, 0.9628], ["O", 0.0141, 0.5099, 0.9591], ["Tb", 0.0232, 0.3331, 0.9365], ["O", 0.2667, 0.4394, 0.7777], ["O", 0.3204, 0.7274, 0.7858], ["Tb", 0.3583, 0.3524, 0.9333], ["O", 0.341, 0.9616, 0.753], ["O", 0.0992, 0.7783, 0.7084], ["O", 0.3578, 0.0847, 0.8705], ["O", 0.5601, 0.0438, 0.9024], ["Tb", 0.0184, 0.6846, 0.9337], ["Tb", 0.7834, 0.9676, 0.8623], ["O", 0.6457, 0.7561, 0.7752], ["O", 0.8628, 0.501, 0.687], ["O", 0.2, 0.3535, 0.9619], ["O", 0.693, 0.9126, 0.7123], ["O", 0.0495, 0.2773, 0.8171], ["O", 0.2839, 0.6018, 0.6396], ["O", 0.9477, 0.4846, 0.8331], ["O", 0.1552, 0.0153, 0.8105], ["O", 0.7231, 0.5439, 0.7552], ["O", 0.9898, 0.4275, 0.6413], ["La", 0.3786, 0.6086, 0.884], ["O", 0.8871, 0.5988, 0.8941], ["Tb", 0.8341, 0.5158, 0.7987], ["Tb", 0.6733, 0.6752, 0.9385], ["Tb", 0.0562, 0.2979, 0.8659], ["O", 0.9893, 0.0263, 0.961], ["O", 0.6385, 0.3673, 0.8621], ["O", 0.1904, 0.8091, 0.844], ["Tb", 0.9807, 0.9994, 0.917], ["La", 0.0838, 0.262, 0.6549], ["La", 0.1631, 0.005, 0.735], ["O", 0.1929, 0.8398, 0.6426], ["O", 0.7593, 0.846, 0.9059], ["O", 0.037, 0.0933, 0.8722]]}, "structure_after_r2scan": {"lattice_angstrom": [[9.567, 5.524, 0.0], [-9.567, 5.524, 0.0], [0.0, 0.0, 46.656]], "sites_fractional": [["Ga", 0.9952, 0.4883, 0.6032], ["Ga", 0.1693, 0.8346, 0.6018], ["Ga", 0.9937, 0.9991, 0.6011], ["Ga", 0.1719, 0.3352, 0.5904], ["Ga", 0.3252, 0.6613, 0.6016], ["Ga", 0.3378, 0.164, 0.6028], ["Ga", 0.5005, 0.4944, 0.6027], ["Ga", 0.6598, 0.8219, 0.602], ["Ga", 0.5062, 0.0021, 0.6036], ["Ga", 0.6651, 0.3368, 0.6024], ["Ga", 0.846, 0.6714, 0.6], ["Ga", 0.8259, 0.1584, 0.6014], ["N", 0.1585, 0.6612, 0.5881], ["N", 0.3377, 0.9983, 0.588], ["N", 0.1675, 0.1639, 0.5879], ["N", 0.3391, 0.5026, 0.5863], ["N", 0.4956, 0.8291, 0.5887], ["N", 0.4979, 0.3303, 0.5872], ["N", 0.6696, 0.6608, 0.588], ["N", 0.8251, 0.9922, 0.5873], ["N", 0.6677, 0.1705, 0.5879], ["N", 0.8362, 0.4984, 0.5877], ["N", 0.0078, 0.8421, 0.5867], ["N", 0.9981, 0.3253, 0.5869], ["Ga", 0.1649, 0.6661, 0.5464], ["Ga", 0.3345, 0.9996, 0.5465], ["Ga", 0.1671, 0.1629, 0.5451], ["Ga", 0.3378, 0.5039, 0.5445], ["Ga", 0.4998, 0.8339, 0.5467], ["Ga", 0.5001, 0.3331, 0.5461], ["Ga", 0.6672, 0.666, 0.5463], ["Ga", 0.8316, 0.9986, 0.5459], ["Ga", 0.6658, 0.1673, 0.5463], ["Ga", 0.8333, 0.4993, 0.5462], ["Ga", 0.0015, 0.8344, 0.5455], ["Ga", 0.9967, 0.3326, 0.5448], ["N", 0.0, 0.5, 0.532], ["N", 0.1667, 0.8333, 0.532], ["N", 0.0, 0.0, 0.532], ["N", 0.1667, 0.3333, 0.532], ["N", 0.3333, 0.6667, 0.532], ["N", 0.3333, 0.1667, 0.532], ["N", 0.5, 0.5, 0.532], ["N", 0.6667, 0.8333, 0.532], ["N", 0.5, 0.0, 0.532], ["N", 0.6667, 0.3333, 0.532], ["N", 0.8333, 0.6667, 0.532], ["N", 0.8333, 0.1667, 0.532], ["Ga", 0.0, 0.5, 0.49], ["Ga", 0.1667, 0.8333, 0.49], ["Ga", 0.0, 0.0, 0.49], ["Ga", 0.1667, 0.3333, 0.49], ["Ga", 0.3333, 0.6667, 0.49], ["Ga", 0.3333, 0.1667, 0.49], ["Ga", 0.5, 0.5, 0.49], ["Ga", 0.6667, 0.8333, 0.49], ["Ga", 0.5, 0.0, 0.49], ["Ga", 0.6667, 0.3333, 0.49], ["Ga", 0.8333, 0.6667, 0.49], ["Ga", 0.8333, 0.1667, 0.49], ["N", 0.1667, 0.6667, 0.4763], ["N", 0.3333, 1.0, 0.4763], ["N", 0.1667, 0.1667, 0.4763], ["N", 0.3333, 0.5, 0.4763], ["N", 0.5, 0.8333, 0.4763], ["N", 0.5, 0.3333, 0.4763], ["N", 0.6667, 0.6667, 0.4763], ["N", 0.8333, 1.0, 0.4763], ["N", 0.6667, 0.1667, 0.4763], ["N", 0.8333, 0.5, 0.4763], ["N", 0.0, 0.8333, 0.4763], ["N", 1.0, 0.3333, 0.4763], ["Ga", 0.1667, 0.6667, 0.4344], ["Ga", 0.3333, 1.0, 0.4344], ["Ga", 0.1667, 0.1667, 0.4344], ["Ga", 0.3333, 0.5, 0.4344], ["Ga", 0.5, 0.8333, 0.4344], ["Ga", 0.5, 0.3333, 0.4344], ["Ga", 0.6667, 0.6667, 0.4344], ["Ga", 0.8333, 1.0, 0.4344], ["Ga", 0.6667, 0.1667, 0.4344], ["Ga", 0.8333, 0.5, 0.4344], ["Ga", 0.0, 0.8333, 0.4344], ["Ga", 1.0, 0.3333, 0.4344], ["N", 0.0, 0.5, 0.4207], ["N", 0.1667, 0.8333, 0.4207], ["N", 0.0, 0.0, 0.4207], ["N", 0.1667, 0.3333, 0.4207], ["N", 0.3333, 0.6667, 0.4207], ["N", 0.3333, 0.1667, 0.4207], ["N", 0.5, 0.5, 0.4207], ["N", 0.6667, 0.8333, 0.4207], ["N", 0.5, 0.0, 0.4207], ["N", 0.6667, 0.3333, 0.4207], ["N", 0.8333, 0.6667, 0.4207], ["N", 0.8333, 0.1667, 0.4207], ["Ga", 0.0, 0.5, 0.3787], ["Ga", 0.1667, 0.8333, 0.3787], ["Ga", 0.0, 0.0, 0.3787], ["Ga", 0.1667, 0.3333, 0.3787], ["Ga", 0.3333, 0.6667, 0.3787], ["Ga", 0.3333, 0.1667, 0.3787], ["Ga", 0.5, 0.5, 0.3787], ["Ga", 0.6667, 0.8333, 0.3787], ["Ga", 0.5, 0.0, 0.3787], ["Ga", 0.6667, 0.3333, 0.3787], ["Ga", 0.8333, 0.6667, 0.3787], ["Ga", 0.8333, 0.1667, 0.3787], ["N", 0.1667, 0.6667, 0.365], ["N", 0.3333, 1.0, 0.365], ["N", 0.1667, 0.1667, 0.365], ["N", 0.3333, 0.5, 0.365], ["N", 0.5, 0.8333, 0.365], ["N", 0.5, 0.3333, 0.365], ["N", 0.6667, 0.6667, 0.365], ["N", 0.8333, 1.0, 0.365], ["N", 0.6667, 0.1667, 0.365], ["N", 0.8333, 0.5, 0.365], ["N", 0.0, 0.8333, 0.365], ["N", 1.0, 0.3333, 0.365], ["H", 0.3333, 1.0, 0.3431], ["H", 0.1667, 0.1667, 0.3431], ["H", 0.3333, 0.5, 0.3431], ["H", 0.5, 0.8333, 0.3431], ["H", 0.6667, 0.6667, 0.3431], ["H", 0.6667, 0.1667, 0.3431], ["H", 0.8333, 0.5, 0.3431], ["H", 0.0, 0.8333, 0.3431], ["H", 1.0, 0.3333, 0.3431], ["Ga", 0.0013, 0.5006, 0.9988], ["Ga", 0.1685, 0.8382, 0.999], ["Ga", 0.9987, 0.0077, 0.9977], ["Ga", 0.1697, 0.3348, 0.0002], ["Ga", 0.333, 0.6683, 0.0072], ["Ga", 0.3317, 0.1653, 0.9956], ["Ga", 0.5022, 0.5025, 0.0009], ["Ga", 0.6647, 0.835, 0.0008], ["Ga", 0.495, 0.0005, 0.9988], ["Ga", 0.6666, 0.3332, 0.0068], ["Ga", 0.8373, 0.6725, 0.9993], ["Ga", 0.8311, 0.1689, 1.0], ["N", 0.1652, 0.6684, 0.014], ["N", 0.3327, 0.0042, 0.0133], ["N", 0.1707, 0.1689, 0.013], ["N", 0.3362, 0.5029, 0.0149], ["N", 0.4984, 0.8366, 0.0147], ["N", 0.4974, 0.3314, 0.0133], ["N", 0.6695, 0.6691, 0.014], ["N", 0.8303, 0.0023, 0.014], ["N", 0.6623, 0.1649, 0.0148], ["N", 0.8348, 0.5026, 0.0134], ["N", 0.0018, 0.8397, 0.0129], ["N", 0.0014, 0.3351, 0.0136], ["Ga", 0.1649, 0.6673, 0.0561], ["Ga", 0.3333, 0.0013, 0.0548], ["Ga", 0.1673, 0.166, 0.0546], ["Ga", 0.3332, 0.4988, 0.0566], ["Ga", 0.5015, 0.8356, 0.0564], ["Ga", 0.4971, 0.3317, 0.0557], ["Ga", 0.6677, 0.6674, 0.0555], ["Ga", 0.834, 0.0006, 0.0553], ["Ga", 0.6661, 0.1646, 0.0563], ["Ga", 0.835, 0.5021, 0.0559], ["Ga", 0.0005, 0.8354, 0.0547], ["Ga", 0.0002, 0.3333, 0.0552], ["N", 0.0, 0.5, 0.0694], ["N", 0.1667, 0.8333, 0.0694], ["N", 0.0, 0.0, 0.0694], ["N", 0.1667, 0.3333, 0.0694], ["N", 0.3333, 0.6667, 0.0694], ["N", 0.3333, 0.1667, 0.0694], ["N", 0.5, 0.5, 0.0694], ["N", 0.6667, 0.8333, 0.0694], ["N", 0.5, 0.0, 0.0694], ["N", 0.6667, 0.3333, 0.0694], ["N", 0.8333, 0.6667, 0.0694], ["N", 0.8333, 0.1667, 0.0694], ["Ga", 0.0, 0.5, 0.1113], ["Ga", 0.1667, 0.8333, 0.1113], ["Ga", 0.0, 0.0, 0.1113], ["Ga", 0.1667, 0.3333, 0.1113], ["Ga", 0.3333, 0.6667, 0.1113], ["Ga", 0.3333, 0.1667, 0.1113], ["Ga", 0.5, 0.5, 0.1113], ["Ga", 0.6667, 0.8333, 0.1113], ["Ga", 0.5, 0.0, 0.1113], ["Ga", 0.6667, 0.3333, 0.1113], ["Ga", 0.8333, 0.6667, 0.1113], ["Ga", 0.8333, 0.1667, 0.1113], ["N", 0.1667, 0.6667, 0.1251], ["N", 0.3333, 1.0, 0.1251], ["N", 0.1667, 0.1667, 0.1251], ["N", 0.3333, 0.5, 0.1251], ["N", 0.5, 0.8333, 0.1251], ["N", 0.5, 0.3333, 0.1251], ["N", 0.6667, 0.6667, 0.1251], ["N", 0.8333, 1.0, 0.1251], ["N", 0.6667, 0.1667, 0.1251], ["N", 0.8333, 0.5, 0.1251], ["N", 0.0, 0.8333, 0.1251], ["N", 1.0, 0.3333, 0.1251], ["Ga", 0.1667, 0.6667, 0.167], ["Ga", 0.3333, 1.0, 0.167], ["Ga", 0.1667, 0.1667, 0.167], ["Ga", 0.3333, 0.5, 0.167], ["Ga", 0.5, 0.8333, 0.167], ["Ga", 0.5, 0.3333, 0.167], ["Ga", 0.6667, 0.6667, 0.167], ["Ga", 0.8333, 1.0, 0.167], ["Ga", 0.6667, 0.1667, 0.167], ["Ga", 0.8333, 0.5, 0.167], ["Ga", 0.0, 0.8333, 0.167], ["Ga", 1.0, 0.3333, 0.167], ["N", 0.0, 0.5, 0.1807], ["N", 0.1667, 0.8333, 0.1807], ["N", 0.0, 0.0, 0.1807], ["N", 0.1667, 0.3333, 0.1807], ["N", 0.3333, 0.6667, 0.1807], ["N", 0.3333, 0.1667, 0.1807], ["N", 0.5, 0.5, 0.1807], ["N", 0.6667, 0.8333, 0.1807], ["N", 0.5, 0.0, 0.1807], ["N", 0.6667, 0.3333, 0.1807], ["N", 0.8333, 0.6667, 0.1807], ["N", 0.8333, 0.1667, 0.1807], ["Ga", 0.0, 0.5, 0.2227], ["Ga", 0.1667, 0.8333, 0.2227], ["Ga", 0.0, 0.0, 0.2227], ["Ga", 0.1667, 0.3333, 0.2227], ["Ga", 0.3333, 0.6667, 0.2227], ["Ga", 0.3333, 0.1667, 0.2227], ["Ga", 0.5, 0.5, 0.2227], ["Ga", 0.6667, 0.8333, 0.2227], ["Ga", 0.5, 0.0, 0.2227], ["Ga", 0.6667, 0.3333, 0.2227], ["Ga", 0.8333, 0.6667, 0.2227], ["Ga", 0.8333, 0.1667, 0.2227], ["N", 0.1667, 0.6667, 0.2364], ["N", 0.3333, 1.0, 0.2364], ["N", 0.1667, 0.1667, 0.2364], ["N", 0.3333, 0.5, 0.2364], ["N", 0.5, 0.8333, 0.2364], ["N", 0.5, 0.3333, 0.2364], ["N", 0.6667, 0.6667, 0.2364], ["N", 0.8333, 1.0, 0.2364], ["N", 0.6667, 0.1667, 0.2364], ["N", 0.8333, 0.5, 0.2364], ["N", 0.0, 0.8333, 0.2364], ["N", 1.0, 0.3333, 0.2364], ["H", 0.3333, 1.0, 0.2582], ["H", 0.1667, 0.1667, 0.2582], ["H", 0.3333, 0.5, 0.2582], ["H", 0.5, 0.8333, 0.2582], ["H", 0.6667, 0.6667, 0.2582], ["H", 0.6667, 0.1667, 0.2582], ["H", 0.8333, 0.5, 0.2582], ["H", 0.0, 0.8333, 0.2582], ["H", 1.0, 0.3333, 0.2582], ["Tb", 0.7176, 0.5742, 0.6635], ["Tb", 0.8018, 0.2222, 0.8074], ["O", 0.0946, 0.9042, 0.9079], ["O", 0.1797, 0.8356, 0.9605], ["O", 0.8639, 0.147, 0.9085], ["O", 0.7594, 0.2722, 0.7255], ["Tb", 0.8112, 0.0998, 0.7365], ["O", 0.2995, 0.2644, 0.7488], ["O", 0.6373, 0.822, 0.9623], ["O", 0.929, 0.4182, 0.7771], ["La", 0.8594, 0.8612, 0.7983], ["O", 0.9817, 0.0203, 0.6404], ["O", 0.6657, 0.3709, 0.641], ["Tb", 0.3074, 0.7707, 0.7329], ["O", 0.6514, 0.0715, 0.7702], ["Tb", 0.1123, 0.975, 0.8586], ["O", 0.5355, 0.0248, 0.6423], ["O", 0.9223, 0.1764, 0.694], ["O", 0.6371, 0.2993, 0.7985], ["Tb", 0.54, 0.8828, 0.7983], ["Tb", 0.7762, 0.9597, 0.669], ["O", 0.4199, 0.6354, 0.7292], ["Tb", 0.3934, 0.9213, 0.8637], ["Tb", 0.2164, 0.8777, 0.7967], ["La", 0.5495, 0.2019, 0.7495], ["O", 0.9737, 0.4362, 0.8988], ["O", 0.8987, 0.7055, 0.6377], ["La", 0.109, 0.6318, 0.6697], ["O", 0.759, 0.9956, 0.8158], ["O", 0.2544, 0.7571, 0.8998], ["O", 0.357, 0.7991, 0.6876], ["O", 0.3685, 0.3305, 0.8147], ["O", 0.8254, 0.1472, 0.6404], ["Tb", 0.0449, 0.6207, 0.868], ["O", 0.177, 0.1055, 0.6887], ["O", 0.6828, 0.6082, 0.8165], ["O", 0.976, 0.0687, 0.7607], ["O", 0.4899, 0.9957, 0.9602], ["La", 0.7267, 0.2943, 0.8903], ["O", 0.1964, 0.379, 0.9041], ["O", 0.5242, 0.8152, 0.8539], ["O", 0.8672, 0.8445, 0.8489], ["O", 0.3404, 0.1687, 0.9555], ["Tb", 0.3269, 0.9851, 0.9287], ["La", 0.743, 0.2683, 0.6732], ["O", 0.9916, 0.7323, 0.781], ["Tb", 0.6707, 0.0068, 0.9355], ["O", 0.1304, 0.5608, 0.7213], ["La", 0.4948, 0.5107, 0.783], ["Tb", 0.2356, 0.4319, 0.7307], ["O", 0.7897, 0.1952, 0.8552], ["O", 0.8277, 0.7981, 0.6904], ["O", 0.1884, 0.5348, 0.8519], ["Tb", 0.4683, 0.2252, 0.8326], ["Tb", 0.1603, 0.2236, 0.7926], ["O", 0.5074, 0.5402, 0.9045], ["Tb", 0.127, 0.5177, 0.8037], ["La", 0.6936, 0.6158, 0.8661], ["O", 0.5608, 0.529, 0.6974], ["Tb", 0.0344, 0.8891, 0.6676], ["O", 0.2602, 0.4055, 0.6845], ["La", 0.4418, 0.6478, 0.6717], ["La", 0.9058, 0.5315, 0.7348], ["O", 0.6398, 0.7902, 0.6409], ["Tb", 0.3705, 0.9933, 0.6694], ["Tb", 0.6576, 0.709, 0.7273], ["O", 0.4891, 0.4845, 0.6417], ["O", 0.845, 0.6762, 0.9599], ["Tb", 0.3979, 0.3052, 0.6774], ["O", 0.8091, 0.1926, 0.9623], ["O", 0.4938, 0.184, 0.6969], ["O", 0.3349, 0.1559, 0.6414], ["O", 0.4421, 0.0074, 0.8194], ["O", 0.5052, 0.4974, 0.9623], ["O", 0.0066, 0.5108, 0.9601], ["Tb", 0.0088, 0.3332, 0.9371], ["O", 0.2455, 0.4477, 0.7783], ["O", 0.3016, 0.7358, 0.7851], ["Tb", 0.3443, 0.354, 0.9328], ["O", 0.3265, 0.9773, 0.7532], ["O", 0.1294, 0.8263, 0.7043], ["O", 0.3411, 0.0891, 0.8713], ["O", 0.5435, 0.043, 0.9022], ["Tb", 0.0117, 0.6803, 0.9329], ["Tb", 0.7599, 0.9741, 0.8627], ["O", 0.6343, 0.7678, 0.774], ["O", 0.8572, 0.5132, 0.6872], ["O", 0.1951, 0.3642, 0.962], ["O", 0.6743, 0.9148, 0.7115], ["O", 0.0294, 0.2865, 0.8178], ["O", 0.2764, 0.6079, 0.6387], ["O", 0.927, 0.4903, 0.8333], ["O", 0.1352, 0.0221, 0.8107], ["O", 0.6969, 0.5354, 0.7552], ["O", 0.9826, 0.4334, 0.6413], ["La", 0.3517, 0.6143, 0.8865], ["O", 0.8592, 0.6105, 0.8953], ["Tb", 0.8101, 0.5227, 0.7994], ["Tb", 0.6676, 0.6734, 0.9376], ["Tb", 0.0325, 0.3035, 0.8669], ["O", 0.986, 0.0446, 0.9607], ["O", 0.6204, 0.3745, 0.8623], ["O", 0.1721, 0.8133, 0.8433], ["Tb", 0.9644, 0.9999, 0.9165], ["La", 0.0691, 0.2624, 0.657], ["La", 0.1541, 0.0282, 0.7336], ["O", 0.1845, 0.8442, 0.6415], ["O", 0.7398, 0.8521, 0.9063], ["O", 0.0243, 0.1031, 0.8728]]}, "definitions": "The barrier for holes is the channel's valence edge less the insulator's, and that for electrons is the insulator's conduction edge less the channel's. By our own rule, the glass's valence edge passes over one filled level for every 20 anions, which in oxides usually puts it 0.2 to 0.7 eV under the highest, and with nitrogen can put it further. Its conduction edge passes over up to as many empty levels that are spread over fewer than ten atoms.", "run_times": ["r²SCAN and HSE06 on the channel's crystal in our DFT code (4 atoms): 11 s on 16 vCPUs (Intel Xeon).", "melt, quench and vibrations of the glass with PET-MAD, 6 runs (100 atoms): 1,572 to 2,591 s each on 4 vCPUs (AMD EPYC).", "r²SCAN relaxation of the glass in our DFT code, 6 runs (100 atoms): 212 to 774 s each on 16 vCPUs (AMD EPYC, Intel Xeon).", "levels of the glass in our DFT code, once with HSE06 and twice with dielectric-dependent PBE0, 6 runs (100 atoms): 297 to 565 s each on 16 vCPUs (AMD EPYC, Intel Xeon).", "melt and quench of the insulator on the channel with PET-MAD, 10 runs (277 atoms): 703 to 4,373 s each on 16 vCPUs (AMD EPYC, Intel Xeon).", "r²SCAN relaxation of the stack in our DFT code, 10 runs (367 atoms): 585 to 1,460 s each on 16 vCPUs (AMD EPYC, Intel Xeon)."]}